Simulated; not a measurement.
{"formula": "CsLaP4O12", "space_group": "P2_1", "property": "Pockels effect", "method": {"name": "r²SCAN perturbation theory for χ⁽²⁾, the Raman tensors, the Born charges and the vibrations at Γ, in a clamped cell at 0 K and at low optical frequency", "program": "The DFT code, with our own scripts for combining those by Veithen, Gonze and Ghosez's formula", "known_error": "In our tests on ten bulk crystals with gaps over 1.5 eV in r²SCAN, a main entry was typically 16% from the measured one and 0.6 to 1.3 times it, but three or four times off against films of AlN and GaN, and other entries were rougher."}, "notes": ["r is in Voigt's notation, with x along a, y along b and z normal to both. Symmetry gives the entries that aren't listed, and all change sign in the inverted crystal.", "Each largest value is over all polarisations of the light and directions of the field. The field's sense, which isn't given, is the one that makes r positive, and its parts' signs follow that.", "A field E changes the refractive index n by −n³rE/2.", "The electrons' and the ions' parts are given for the six largest entries only.", "The remaining notes are on the crystal's structure and ground state.", "The gap in r²SCAN is typically 20 to 30% too narrow, by our tests."], "values": {"largest_r_pm_per_V": 1.86, "largest_n3r_pm_per_V": 7.02, "largest_n3r_over_the_permittivity_along_the_field_pm_per_V": 0.94, "of_the_largest_r": {"light_polarised": "at θ = 43° from z and φ = 88° from x", "field": "at θ = 16° from z and φ = 58° from x", "electrons_part_pm_per_V": 0.09, "ions_part_pm_per_V": 1.77, "clamped_permittivity_along_the_field": 7.6, "vibrations_that_give_most": [{"frequency_cm-1": 36, "part_pm_per_V": 0.9, "kinetic_energy": "75% on Cs and 12% on O"}]}, "of_the_largest_n3r_over_the_permittivity": {"light_polarised": "at θ = 41° from z and φ = 88° from x", "field": "at θ = 22° from z and φ = 93° from x", "refractive_index": 1.557, "r_pm_per_V": 1.82, "electrons_part_pm_per_V": 0.08, "ions_part_pm_per_V": 1.73, "clamped_permittivity_along_the_field": 7.29, "vibrations_that_give_most": [{"frequency_cm-1": 36, "part_pm_per_V": 0.78, "kinetic_energy": "75% on Cs and 12% on O"}]}, "r_pm_per_V": {"r43": 1.79, "r32": 1.02, "r12": -0.38, "r41": 0.28, "r22": -0.24, "r63": 0.11, "r52": -0.1, "r61": -0.09}, "electrons_parts_pm_per_V": {"r43": 0.11, "r32": 0.11, "r12": -0.06, "r41": -0.02, "r22": -0.26, "r63": -0.02}, "ions_parts_pm_per_V": {"r43": 1.68, "r32": 0.91, "r12": -0.32, "r41": 0.29, "r22": 0.02, "r63": 0.13}, "refractive_indices_for_light_polarised": {"along b": 1.556, "at θ = 6° from z and φ = 0° from x": 1.557, "at θ = 84° from z and φ = 180° from x": 1.563}}, "structure": {"cell": {"a": 7.262, "b": 9.34, "c": 8.883, "beta": 99.41}, "sites": [["Cs", "2a", 0.173, 0.0025, 0.1777], ["La", "2a", 0.2968, 0.837, 0.6973], ["P", "2a", 0.1479, 0.4621, 0.5441], ["P", "2a", 0.1956, 0.41, 0.2278], ["P", "2a", 0.4158, 0.6111, 0.072], ["P", "2a", 0.4392, 0.2299, 0.6267], ["O", "2a", 0.0038, 0.8674, 0.8161], ["O", "2a", 0.0355, 0.8883, 0.4897], ["O", "2a", 0.1591, 0.5979, 0.6316], ["O", "2a", 0.2281, 0.4917, 0.3893], ["O", "2a", 0.2291, 0.5382, 0.1157], ["O", "2a", 0.2926, 0.3546, 0.6406], ["O", "2a", 0.3445, 0.2999, 0.2312], ["O", "2a", 0.3458, 0.0893, 0.5931], ["O", "2a", 0.3557, 0.6826, 0.924], ["O", "2a", 0.424, 0.783, 0.4676], ["O", "2a", 0.427, 0.0068, 0.9102], ["O", "2a", 0.4559, 0.7346, 0.1984]], "relaxed_in": "r²SCAN", "starting_structure": "a measured one from the Crystallography Open Database"}, "ground_state": {"method": "r²SCAN", "program": "dft", "energy_above_hull_meV_per_atom": 0, "magnetic_order": "none"}, "notes_on_the_results": {"notes": ["The electrons' response keeps r²SCAN's own gap, which is about 6.1 eV on its k-mesh, though a mesh can miss the band edges. The cell is clamped, as above its acoustic resonances, so the part that a piezoelectric strain adds is left out.", "An assumed error of 0.06 eV/Å² in the force constants could change the largest r by about 0.30 pm/V.", "The product n³r is largest for about the same light and field as r.", "An assumed error of 0.06 eV/Å² in the force constants could change the r in the largest n³r over the permittivity by about 0.28 pm/V."]}, "run_times": {"this_property": ["r²SCAN DFPT Raman tensors and χ⁽²⁾ with their ground state (36 atoms, 12 k-points, further k-points of its own for the field's response): 2.0 min on 16 vCPUs (Intel Xeon).", "r²SCAN DFPT Γ-point phonons, permittivity and Born charges with their ground state (36 atoms, 16 k-points, further k-points of its own for the field's response): 5.6 min on 16 vCPUs (Intel Xeon).", "Together these used 2.0 vCPU-hours."]}}